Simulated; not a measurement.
{"formula": "RbFeCr2O8", "space_group": "Pnma", "property": "relaxed structure and formation energy", "method": {"name": "r²SCAN+U (U = 2.5 eV on Fe and 1 eV on Cr)", "program": "dft", "known_error": "On oxides and halides with a U in our tests, it missed measured formation enthalpies by 0.03 eV per atom and volumes by 1% on average. Its competing phases and elements may have used any of our builds. Put on one zero, their energies agreed within 0.13 meV per atom in nine of ten, but about one magnetic run in fifty ended in another state."}, "notes": ["A learned potential took the relaxation's first steps, and DFT finished it. No distortion of lower symmetry was looked for, except any that an order of spins or orbitals brings, so the crystal may be unstable against one.", "The hull is built from a list of measured and predicted phases of these elements, in the same method. Most of those were relaxed by a learned potential and then loosely by DFT, which in a few left the potential's cell as it was.", "The energies of the metals with a U, and of O₂, F₂ and Cl₂, each have a shift that is fitted to measured formation enthalpies.", "A label such as Cr1 counts that element's sites, in the structure's order.", "The formation energy is relative to bcc Rb, Fe's fitted energy, Cr's fitted energy and O₂'s fitted energy.", "In our tests on oxides, the gap in r²SCAN with a U missed measured ones by 0.5 eV on average, and was about as often too wide as too narrow.", "r²SCAN+U can choose the wrong magnetic order, or give one to a crystal that really has none."], "values": {"formation_energy_eV_per_atom": -1.804, "energy_above_hull_meV_per_atom": 0, "band_gap_eV": 2.38, "gap_is_direct": false, "least_direct_gap_eV": 2.43, "density_g_per_cm3": 3.53, "volume_Å3_per_atom": 14.63, "magnetic_order": "antiferromagnetic", "kind_of_order_is_decided_in_this_method": true, "net_moment_μB_per_formula_unit": 0.0, "dimensions_of_bonding": 3, "is_polar": false, "nearest_neighbours_Å": {"Cr–O": 1.58, "Fe–O": 1.98, "Rb–O": 2.89}, "neighbours": {"Rb": "10 O at 2.89 to 3.24 Å [2 more O at 3.74 Å]", "Fe": "6 O (3 at 1.98, 2 at 2.00 and 1 at 2.01 Å) [FeO₆ octahedron]", "Cr1 and Cr2": "4 O at 1.58 to 1.67 Å [CrO₄ tetrahedron]", "O1": "1 Cr at 1.64 Å and 1 Fe at 1.98 Å (Cr–O–Fe 167°)", "O2": "1 Cr at 1.67 Å, 1 Fe at 2.01 Å (Cr–O–Fe 138°) and 2 Rb at 3.24 Å", "O3": "1 Cr at 1.58 Å and 1 Rb at 2.99 Å", "O4": "1 Cr at 1.60 Å and 3 Rb (1 at 2.89 and 2 at 3.08 Å)", "O5 and O6": "1 Cr at 1.66 Å, 1 Fe at 1.98 to 2.00 Å (Cr–O–Fe 146°) and 1 Rb at 3.02 to 3.15 Å"}, "shortest_distances_of_other_pairs_Å": {"Fe–Cr": 3.43, "Rb–Cr": 3.63}, "lowest_mixture_of_other_formulas": [{"formula": "RbCr3O8", "space_group": "C2/m", "share_of_atoms": 0.5, "formation_energy_eV_per_atom": -1.958, "structure_is_from": "the Materials Project"}, {"formula": "Rb2Cr2O7", "space_group": "C2/c", "share_of_atoms": 0.229, "formation_energy_eV_per_atom": -1.94, "structure_is_from": "the Materials Project"}, {"formula": "Fe2O3", "space_group": "R-3c", "share_of_atoms": 0.208, "formation_energy_eV_per_atom": -1.703, "structure_is_from": "the Materials Project"}, {"formula": "O2", "share_of_atoms": 0.062}], "energy_above_that_mixture_meV_per_atom": -26}, "structure": {"cell": {"a": 14.593, "b": 5.467, "c": 8.803}, "sites": [["Rb", "4c", 0.1221, 0.25, 0.0487], ["Fe", "4c", 0.1576, 0.25, 0.506], ["Cr", "4c", 0.3373, 0.25, 0.2545], ["Cr", "4c", 0.4359, 0.25, 0.8155], ["O", "4c", 0.0298, 0.25, 0.5822], ["O", "4c", 0.2862, 0.25, 0.4239], ["O", "4c", 0.4448, 0.25, 0.28], ["O", "4c", 0.4594, 0.25, 0.6379], ["O", "8d", 0.1259, 0.5029, 0.3536], ["O", "8d", 0.1941, 0.5041, 0.6576]], "relaxed_in": "r²SCAN+U (U = 2.5 eV on Fe and 1 eV on Cr)", "before_relaxation": {"source": "a calculated one from the Materials Project", "space_group": "Pnma", "cell": {"a": 14.971, "b": 5.544, "c": 8.978}, "sites": [["Rb", "4c", 0.1205, 0.25, 0.0506], ["Fe", "4c", 0.1564, 0.25, 0.5069], ["Cr", "4c", 0.3361, 0.25, 0.2557], ["Cr", "4c", 0.4367, 0.25, 0.8184], ["O", "4c", 0.0299, 0.25, 0.5811], ["O", "4c", 0.2825, 0.25, 0.4221], ["O", "4c", 0.442, 0.25, 0.2876], ["O", "4c", 0.4597, 0.25, 0.6412], ["O", "8d", 0.1246, 0.5023, 0.3561], ["O", "8d", 0.1924, 0.5036, 0.6571]]}}, "notes_on_the_results": {"notes": ["Through its 6 O, Fe shares corners with 6 Cr. Through its 4 O, each Cr shares corners with 3 Fe. That count leaves out Rb.", "Another structure of this formula, one built by analogy with a form of RbInCr₂O₈, in space group C2/m, lies 3 meV per atom below the crystal, which counts as a tie, and its volume is about 9% larger.", "The relaxed crystal is itself among the listed phases, one from the Materials Project, and the Materials Project or the COD lists a sample in its space group.", "Occupations of the d shells' natural orbitals, out of 1 for each spin, with U = 1 eV on Cr and 2.5 eV on Fe: Fe, majority 0.99 × 3, 0.98 × 2 and minority 0.23 × 2, 0.10 × 2, 0.09; Cr1, majority 0.45, 0.44 × 2, 0.43, 0.41 and minority 0.45, 0.44, 0.43, 0.42 × 2; Cr2, majority 0.45, 0.44, 0.43 × 2, 0.42 and minority 0.45, 0.44 × 2, 0.43, 0.40.", "The band gap is indirect, from Γ to a point near k = (0, 0.23, 0.5). The least direct gap lies at the zone-boundary point k = (0, 0, 0.5). Here k is in the reciprocal axes of the conventional cell."]}, "run_times": {"relaxation_and_ground_state": ["The learned potential PET-OMat, first guess at the structure, which DFT may not use (48 atoms): 16 s on 4 vCPUs (AMD EPYC).", "r²SCAN+U single point, 13 runs (spin-polarised): from 15 s (48 atoms, 16 k-points, light settings) to 62 s (48 atoms, 60 k-points) on 16 vCPUs (AMD EPYC), summing to 6.8 min.", "r²SCAN+U relaxation (48 atoms, 12 k-points, spin-polarised, 8 steps): 40 s on 16 vCPUs (AMD EPYC).", "r²SCAN+U single point (48 atoms, 16 k-points, light settings): 75 s on 4 vCPUs (AMD EPYC).", "r²SCAN+U single point with band energies, 2 runs (48 atoms, 60 k-points, spin-polarised): 72 s (bands at 18 k-points) and 2.0 min (bands at 47 k-points) on 16 vCPUs (AMD EPYC).", "Together these used 2.9 vCPU-hours."]}}